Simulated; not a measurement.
{"formula": "C12H19BiN2O4S", "space_group": "Pc", "property": "band gap", "method": {"name": "HSE06, without phonons or spin–orbit coupling, but for the values that name the coupling", "program": "dft", "known_error": "In our tests on 56 compounds of Tl, Pb or Bi, HSE06 without spin–orbit coupling missed the measured gap by 0.5 eV on average, and was usually too wide."}, "notes": ["The change that spin–orbit coupling makes to the gap is from HSE06 made self-consistent with it.", "In our tests on 16 gaps under 4 eV, HSE06 with the coupling was 0.2 eV narrower than measured on average, and it can be 1 eV narrower in an ionic crystal.", "Coordinates of k are in the reciprocal axes of the conventional cell."], "caution": "The crystal's structure or ground state is in some doubt; see the notes after the results.", "structure": {"cell": {"a": 8.821, "b": 8.447, "c": 11.107, "beta": 106.6}, "sites": [["N", "2a", -0.001, 0.0326, -0.0016], ["N", "2a", 0.4121, 0.3299, 0.7015], ["H", "2a", 0.0152, 0.1958, 0.1439], ["H", "2a", 0.0638, 0.1066, 0.8392], ["H", "2a", 0.0548, 0.4177, 0.279], ["H", "2a", 0.0737, 0.2542, 0.9548], ["H", "2a", 0.3073, 0.4803, 0.5499], ["H", "2a", 0.3245, 0.3116, 0.8564], ["H", "2a", 0.3405, 0.5097, 0.8068], ["H", "2a", 0.4909, 0.3968, 0.5475], ["H", "2a", 0.4836, 0.4448, 0.1543], ["H", "2a", 0.557, 0.1943, 0.8476], ["H", "2a", 0.6263, 0.3919, 0.8383], ["H", "2a", 0.6426, 0.2482, 0.726], ["H", "2a", 0.702, 0.3362, 0.4891], ["H", "2a", 0.7772, 0.4464, 0.1465], ["H", "2a", 0.7757, 0.0767, 0.4145], ["H", "2a", 0.8178, 0.1484, 0.0541], ["H", "2a", 0.8866, 0.1957, 0.8548], ["H", "2a", 0.9354, 0.1386, 0.3576], ["H", "2a", 0.9309, 0.0095, 0.1637], ["Bi", "2a", 0.2734, 0.0894, 0.587], ["C", "2a", 0.0054, 0.1539, 0.9056], ["C", "2a", 0.0219, 0.4875, 0.7105], ["C", "2a", 0.0925, 0.2601, 0.6086], ["C", "2a", 0.1365, 0.3813, 0.6962], ["C", "2a", 0.3068, 0.3889, 0.7744], ["C", "2a", 0.4254, 0.4482, 0.6075], ["C", "2a", 0.5689, 0.2887, 0.7839], ["C", "2a", 0.8233, 0.3499, 0.5468], ["C", "2a", 0.8664, 0.471, 0.6354], ["C", "2a", 0.902, 0.1065, 0.442], ["C", "2a", 0.9377, 0.2426, 0.5339], ["C", "2a", 0.9372, 0.1012, 0.0964], ["O", "2a", 0.2216, 0.2116, 0.3863], ["O", "2a", 0.3017, 0.0241, 0.7972], ["O", "2a", 0.2996, 0.2279, 0.1938], ["O", "2a", 0.4972, 0.175, 0.3956], ["S", "2a", 0.3353, 0.1522, 0.3172]], "relaxed_in": "r²SCAN+rVV10", "starting_structure": "a measured one from the Crystallography Open Database"}, "values": {"band_gap_eV": 5.09, "gap_type": "indirect", "valence_top_at": "zone-boundary point k = (0.5, 0.5, 0)", "conduction_bottom_at": "Γ", "least_direct_gap_eV": 5.17, "least_direct_gap_at": "Γ", "band_gap_with_spin_orbit_eV": 4.74, "least_direct_gap_with_spin_orbit_eV": 4.8}, "ground_state": {"method": "r²SCAN+rVV10", "program": "dft", "energy_above_hull_meV_per_atom": 185, "band_gap_eV": 4.24, "band_gap_with_spin_orbit_eV": 3.92, "magnetic_order": "none"}, "notes_on_the_results": {"notes": ["The remaining notes are on the crystal's structure and ground state.", "The crystal's relaxation moved far from the starting structure.", "Its volume ends 5% smaller than in the measured structure from which it began. The calculation leaves out thermal and zero-point expansion."]}, "run_times": {"this_property": ["HSE06 single point with band energies, 2 runs (78 atoms): 29 s (6 k-points, bands at 2 k-points) and 47 s (12 k-points, bands at 6 k-points) on 32 vCPUs (AMD EPYC).", "HSE06+SOC single point with band energies (78 atoms, 6 k-points, bands at 2 k-points): 3.9 min on 32 vCPUs (AMD EPYC).", "Together these used 2.7 vCPU-hours."]}}